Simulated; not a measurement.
{"formula": "CsMnBr3", "space_group": "P6_3/mmc", "property": "relaxed structure and ground state", "method": {"name": "AM05", "program": "VASP 6.6.1", "in_general": "The crystal is relaxed with density functional theory in VASP, a plane-wave PAW code, using AM05, a GGA functional, with spin. DFT starts from a learned potential's guess (PET-MAD or PET-OMat) where that lies near the starting structure, and from the starting structure too where the guess goes far. A few collinear magnetic orders are tried wherever a moment survives, and the relaxation keeps the starting symmetry unless such an order lowers it. All this is at 0 K, for perfectly ordered crystals, without zero-point energy, spin–orbit coupling, a Hubbard U or long-range dispersion forces. VASP gives the energies, forces and stresses, and our own optimiser moves the atoms and the cell, with the stress corrected for the finite cutoff."}, "caution": "Some of these results are doubtful; see the notes after them.", "structure": {"cell": {"a": 7.743, "c": 6.422}, "sites": [["Cs", "2c", "1/3", "2/3", 0.25], ["Mn", "2a", 0, 0, 0], ["Br", "6h", 0.8421, 0.6842, 0.25]], "relaxed_in": "AM05", "starting_structure": "a measured one from the Crystallography Open Database", "before_relaxation": {"space_group": "P6_3/mmc", "cell": {"a": 7.618, "c": 6.519}, "sites": [["Cs", "2c", "1/3", "2/3", 0.25], ["Mn", "2a", 0, 0, 0], ["Br", "6h", 0.847, 0.694, 0.25]]}}, "values": {"volume_Å3_per_atom": 33.35, "density_g_per_cm3": 4.26, "formation_energy_eV_per_atom": -1.17, "band_gap_eV": 1.99, "least_direct_gap_eV": 2.01, "magnetic_order": "antiferromagnetic", "net_spin_moment_μB_per_formula_unit": 0.0, "largest_atomic_spin_moment_μB": 4.32}, "measured": ["Measured at an unlisted temperature: a = 7.618 Å and c = 6.519 Å (Seifert and Dau, Zeitschrift für anorganische und allgemeine Chemie 391, 302, 1972; COD 1532232). The relaxed volume is 1.8% larger. In the measured cell, the relaxed fractional coordinates put every atom within 0.07 Å of its measured place."], "notes_on_the_results": {"notes": ["Relaxed CsMnBr₃: space group P6_3/mmc, 10 atoms in the primitive cell, 33.35 Å³ per atom, 4.26 g/cm³", "Neighbours: Cs has 12 Br (6 at 3.87 and 6 at 3.98 Å) [CsBr₁₂ anticuboctahedron]. Mn has 6 Br at 2.66 Å [MnBr₆ octahedron]. Br has 2 Mn at 2.66 Å (74° apart) and 4 Cs (2 at 3.87 and 2 at 3.98 Å). The shortest Mn–Mn distance is 3.21 Å.", "Formation energy: −1.170 eV per atom, from bcc Cs (space group Im-3m), fcc Mn (space group Fm-3m, not its usual form) and solid Br₂ (space group Cmce).", "Magnetism: antiferromagnetic, with no net moment. Spins are opposed in all of the Mn–Mn pairs at 3.21 Å. The spins form alternating (001) layers, 3.2 Å apart. The moments within atomic spheres, whose radii are about 0.4 of each atom's shortest bond and so grow with it, are Mn ±4.32 μB.", "This is the lowest state found from six collinear starts. On the structure relaxed from parallel spins, rougher runs with fewer k-points give the states these energies in meV per Mn, by the share of Mn–Mn pairs that are opposed: all at 3.25 Å and 2/3 at 7.75 Å, −52; this order (all at 3.25 Å and none at 7.75 Å), −52; half at 3.25 Å and 2/3 at 7.75 Å, −29; half at 3.25 Å and none at 7.75 Å, −28; parallel, 0. With each relaxed and with the full k-points, this state lies 55 meV per Mn below parallel spins. The order that is lowest in the list has no final run to set against this one, so the pattern of the opposed spins is in doubt. The list leaves out further states, from −2.4 up.", "Band gap (AM05): 1.99 eV, indirect, from a point near k = (0.13, 0, 0.32) to A. At their nearest, the two edges' k-points lie 0.22 Å⁻¹ apart. The least direct gap is 2.01 eV, at A. Here k is in the reciprocal axes of the conventional cell."], "on_the_method": {"caveats": ["The order that is lowest in the list has no final run to set against this one, so the pattern of the opposed spins is in doubt."]}}, "run_times": {"this_calculation": ["VASP, AM05 single point, 8 runs (10 atoms, spin-polarised): from 28 s (3×3×3 k-mesh, light settings) to 1.8 min (80 k-points) on 16 vCPUs, summing to 7.5 min.", "VASP, AM05 single point, 4 runs (20 atoms, spin-polarised, light settings): from 68 s (18 k-points) to 2.8 min (24 k-points) on 32 vCPUs, summing to 7.9 min.", "The learned potential PET-OMat, finite-difference Hessian to precondition DFT's relaxation, 2 runs (10 atoms): 9 s each on 4 vCPUs (Intel Xeon).", "VASP, AM05 relaxation, 2 runs (10 atoms, 3×3×3 k-mesh, spin-polarised, 3 steps): 2.1 to 2.5 min each on 16 vCPUs (AMD EPYC).", "VASP, AM05 single point with band energies (10 atoms, 80 k-points, bands at 93 k-points, spin-polarised): 4.8 min on 16 vCPUs (Intel Xeon).", "Together these used 8.7 vCPU-hours."]}}